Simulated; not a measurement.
{"series": "On BaF₂(111), one Ba atom takes one OCH₃ after another", "what_changes": "their number", "about": "These values are gathered from the members' own records, and the series may have further members that aren't given here. A pair of members is compared in the methods that have both. The methods disagree on it if two put it in opposite orders, each by more than any stated margin, and it's otherwise too close to tell if one is within that margin. Signs are counted likewise. A percentage is null where the mean size is within the margin. Agreement between methods doesn't show that they're right.", "quantities": [{"quantity": "the energy to take up the last ligand from its acid, in eV", "methods_and_checks": ["A model of a step in thermal atomic layer etching. Materials and reagents are varied systematically, so this pair needn't be a known or workable etch. Each value is the energy of its equation's right side less the left, so a large positive one is a very unfavourable step. What isn't in square brackets is a gas. Each gas is the one written molecule, though some would condense or form dimers, as those of Al and Ga do strongly. Plane-wave PAW DFT, with no zero-point terms. Learned potentials proposed the structures, r²SCAN+rVV10 converged them, and any other method is a single point on those. RPBE has no dispersion term, so can put a state that dispersion binds, as it does a large adsorbed molecule, far too high. This sort missed our check against the temperatures at which chlorosilanes and TiCl₄ begin to etch fluoride powders, which tests only an order. Over 17 cases, the energy of an atom's whole removal from one flat face in r²SCAN+rVV10 put 28 of 38 like pairs (74%) in the measured order, where the mark was 75% and chance gives 50%. Those cases rest on seven slabs, and no other ligand or sort of surface was tested. With two or more ligands on the atom, one search alone can miss a far lower form. "], "members": [{"member": "1", "note": "[surface] + CH₃OH → [Ba with 1 OCH₃] + HF.", "r²SCAN+rVV10": 0.91, "HSE06-D3(BJ)": 0.81, "rev-vdW-DF2": 0.86, "RPBE": 1.02, "ωB97M-V": 0.9}, {"member": "2", "note": "[Ba with 1 OCH₃] + CH₃OH → [Ba with 2 OCH₃] + HF.", "r²SCAN+rVV10": 0.88, "HSE06-D3(BJ)": 0.81, "rev-vdW-DF2": 0.85, "RPBE": 1.09, "ωB97M-V": 0.88}], "agreement": {"margin": 0.03, "all methods but RPBE": {"on_each_member's_sign": {"agree": 2, "disagree": 0}, "on_each_pair's_order": {"agree": 0, "disagree": 0, "too_close_to_tell": 1}}, "all methods": {"on_each_member's_sign": {"agree": 2, "disagree": 0}, "on_each_pair's_order": {"agree": 0, "disagree": 0, "too_close_to_tell": 1}}, "HSE06-D3(BJ) against r²SCAN+rVV10": {"on_each_member's_sign": {"agree": 2, "disagree": 0}, "on_each_pair's_order": {"agree": 0, "disagree": 0, "too_close_to_tell": 1}, "mean_difference": -0.085, "mean_absolute_difference_as_percent_of_the_mean_size": 9.5, "mean_absolute_difference_in_changes_between_members_as_percent_of_their_mean_size": 100.0}, "rev-vdW-DF2 against r²SCAN+rVV10": {"on_each_member's_sign": {"agree": 2, "disagree": 0}, "on_each_pair's_order": {"agree": 0, "disagree": 0, "too_close_to_tell": 1}, "mean_difference": -0.04, "mean_absolute_difference_as_percent_of_the_mean_size": 4.5, "mean_absolute_difference_in_changes_between_members_as_percent_of_their_mean_size": 66.7}, "ωB97M-V against r²SCAN+rVV10": {"on_each_member's_sign": {"agree": 2, "disagree": 0}, "on_each_pair's_order": {"agree": 0, "disagree": 0, "too_close_to_tell": 1}, "mean_difference": -0.005, "mean_absolute_difference_as_percent_of_the_mean_size": 0.6, "mean_absolute_difference_in_changes_between_members_as_percent_of_their_mean_size": 33.3}, "RPBE against r²SCAN+rVV10": {"on_each_member's_sign": {"agree": 2, "disagree": 0}, "on_each_pair's_order": {"agree": 0, "disagree": 0, "too_close_to_tell": 1}, "mean_difference": 0.16, "mean_absolute_difference_as_percent_of_the_mean_size": 17.9, "mean_absolute_difference_in_changes_between_members_as_percent_of_their_mean_size": 333.3}}}, {"quantity": "the energy for the atom to leave with its ligands, in eV", "methods_and_checks": ["A model of a step in thermal atomic layer etching. Materials and reagents are varied systematically, so this pair needn't be a known or workable etch. Each value is the energy of its equation's right side less the left, so a large positive one is a very unfavourable step. What isn't in square brackets is a gas. Each gas is the one written molecule, though some would condense or form dimers, as those of Al and Ga do strongly. Plane-wave PAW DFT, with no zero-point terms. Learned potentials proposed the structures, r²SCAN+rVV10 converged them, and any other method is a single point on those. RPBE has no dispersion term, so can put a state that dispersion binds, as it does a large adsorbed molecule, far too high. This sort missed our check against the temperatures at which chlorosilanes and TiCl₄ begin to etch fluoride powders, which tests only an order. Over 17 cases, the energy of an atom's whole removal from one flat face in r²SCAN+rVV10 put 28 of 38 like pairs (74%) in the measured order, where the mark was 75% and chance gives 50%. Those cases rest on seven slabs, and no other ligand or sort of surface was tested. With two or more ligands on the atom, one search alone can miss a far lower form. "], "members": [{"member": "1", "note": "[Ba with 1 OCH₃] → [vacancy] + BaF(OCH₃).", "r²SCAN+rVV10": 5.84, "HSE06-D3(BJ)": 5.78, "rev-vdW-DF2": 5.37, "RPBE": 4.04, "ωB97M-V": 6.04}, {"member": "2", "note": "[Ba with 2 OCH₃] → [vacancy] + Ba(OCH₃)₂.", "r²SCAN+rVV10": 5.72, "HSE06-D3(BJ)": 5.7, "rev-vdW-DF2": 5.25, "RPBE": 3.73, "ωB97M-V": 5.91}], "agreement": {"margin": 0.03, "all methods but RPBE": {"on_each_member's_sign": {"agree": 2, "disagree": 0}, "on_each_pair's_order": {"agree": 1, "disagree": 0}}, "all methods": {"on_each_member's_sign": {"agree": 2, "disagree": 0}, "on_each_pair's_order": {"agree": 1, "disagree": 0}}, "HSE06-D3(BJ) against r²SCAN+rVV10": {"on_each_member's_sign": {"agree": 2, "disagree": 0}, "on_each_pair's_order": {"agree": 1, "disagree": 0}, "mean_difference": -0.04, "mean_absolute_difference_as_percent_of_the_mean_size": 0.7, "mean_absolute_difference_in_changes_between_members_as_percent_of_their_mean_size": 33.3}, "rev-vdW-DF2 against r²SCAN+rVV10": {"on_each_member's_sign": {"agree": 2, "disagree": 0}, "on_each_pair's_order": {"agree": 1, "disagree": 0}, "mean_difference": -0.47, "mean_absolute_difference_as_percent_of_the_mean_size": 8.1, "mean_absolute_difference_in_changes_between_members_as_percent_of_their_mean_size": 0.0}, "ωB97M-V against r²SCAN+rVV10": {"on_each_member's_sign": {"agree": 2, "disagree": 0}, "on_each_pair's_order": {"agree": 1, "disagree": 0}, "mean_difference": 0.195, "mean_absolute_difference_as_percent_of_the_mean_size": 3.4, "mean_absolute_difference_in_changes_between_members_as_percent_of_their_mean_size": 8.3}, "RPBE against r²SCAN+rVV10": {"on_each_member's_sign": {"agree": 2, "disagree": 0}, "on_each_pair's_order": {"agree": 1, "disagree": 0}, "mean_difference": -1.89, "mean_absolute_difference_as_percent_of_the_mean_size": 32.8, "mean_absolute_difference_in_changes_between_members_as_percent_of_their_mean_size": 158.3}}}, {"quantity": "the energy of the whole removal from this site, in eV", "methods_and_checks": ["A model of a step in thermal atomic layer etching. Materials and reagents are varied systematically, so this pair needn't be a known or workable etch. Each value is the energy of its equation's right side less the left, so a large positive one is a very unfavourable step. What isn't in square brackets is a gas. Each gas is the one written molecule, though some would condense or form dimers, as those of Al and Ga do strongly. Plane-wave PAW DFT, with no zero-point terms. Learned potentials proposed the structures, r²SCAN+rVV10 converged them, and any other method is a single point on those. RPBE has no dispersion term, so can put a state that dispersion binds, as it does a large adsorbed molecule, far too high. This sort missed our check against the temperatures at which chlorosilanes and TiCl₄ begin to etch fluoride powders, which tests only an order. Over 17 cases, the energy of an atom's whole removal from one flat face in r²SCAN+rVV10 put 28 of 38 like pairs (74%) in the measured order, where the mark was 75% and chance gives 50%. Those cases rest on seven slabs, and no other ligand or sort of surface was tested. With two or more ligands on the atom, one search alone can miss a far lower form. "], "members": [{"member": "1", "note": "[surface] + CH₃OH → [vacancy] + BaF(OCH₃) + HF.", "r²SCAN+rVV10": 6.75, "HSE06-D3(BJ)": 6.59, "rev-vdW-DF2": 6.23, "RPBE": 5.06, "ωB97M-V": 6.94}, {"member": "2", "note": "[surface] + 2 CH₃OH → [vacancy] + Ba(OCH₃)₂ + 2 HF.", "r²SCAN+rVV10": 7.51, "HSE06-D3(BJ)": 7.31, "rev-vdW-DF2": 6.96, "RPBE": 5.84, "ωB97M-V": 7.7}], "agreement": {"margin": 0.03, "all methods but RPBE": {"on_each_member's_sign": {"agree": 2, "disagree": 0}, "on_each_pair's_order": {"agree": 1, "disagree": 0}}, "all methods": {"on_each_member's_sign": {"agree": 2, "disagree": 0}, "on_each_pair's_order": {"agree": 1, "disagree": 0}}, "HSE06-D3(BJ) against r²SCAN+rVV10": {"on_each_member's_sign": {"agree": 2, "disagree": 0}, "on_each_pair's_order": {"agree": 1, "disagree": 0}, "mean_difference": -0.18, "mean_absolute_difference_as_percent_of_the_mean_size": 2.5, "mean_absolute_difference_in_changes_between_members_as_percent_of_their_mean_size": 5.3}, "rev-vdW-DF2 against r²SCAN+rVV10": {"on_each_member's_sign": {"agree": 2, "disagree": 0}, "on_each_pair's_order": {"agree": 1, "disagree": 0}, "mean_difference": -0.535, "mean_absolute_difference_as_percent_of_the_mean_size": 7.5, "mean_absolute_difference_in_changes_between_members_as_percent_of_their_mean_size": 3.9}, "ωB97M-V against r²SCAN+rVV10": {"on_each_member's_sign": {"agree": 2, "disagree": 0}, "on_each_pair's_order": {"agree": 1, "disagree": 0}, "mean_difference": 0.19, "mean_absolute_difference_as_percent_of_the_mean_size": 2.7, "mean_absolute_difference_in_changes_between_members_as_percent_of_their_mean_size": 0.0}, "RPBE against r²SCAN+rVV10": {"on_each_member's_sign": {"agree": 2, "disagree": 0}, "on_each_pair's_order": {"agree": 1, "disagree": 0}, "mean_difference": -1.68, "mean_absolute_difference_as_percent_of_the_mean_size": 23.6, "mean_absolute_difference_in_changes_between_members_as_percent_of_their_mean_size": 2.6}}}, {"quantity": "the energy of the whole removal from the bulk crystal, in eV", "methods_and_checks": ["A model of a step in thermal atomic layer etching. Materials and reagents are varied systematically, so this pair needn't be a known or workable etch. Each value is the energy of its equation's right side less the left, so a large positive one is a very unfavourable step. What isn't in square brackets is a gas. Each gas is the one written molecule, though some would condense or form dimers, as those of Al and Ga do strongly. Plane-wave PAW DFT, with no zero-point terms. Learned potentials proposed the structures, r²SCAN+rVV10 converged them, and any other method is a single point on those. RPBE has no dispersion term, so can put a state that dispersion binds, as it does a large adsorbed molecule, far too high. This sort missed our check against the temperatures at which chlorosilanes and TiCl₄ begin to etch fluoride powders, which tests only an order. Over 17 cases, the energy of an atom's whole removal from one flat face in r²SCAN+rVV10 put 28 of 38 like pairs (74%) in the measured order, where the mark was 75% and chance gives 50%. Those cases rest on seven slabs, and no other ligand or sort of surface was tested. With two or more ligands on the atom, one search alone can miss a far lower form. "], "members": [{"member": "1", "note": "[Ba's share of the crystal] + CH₃OH → BaF(OCH₃) + HF.", "r²SCAN+rVV10": 4.8, "HSE06-D3(BJ)": 4.74, "rev-vdW-DF2": 4.41, "RPBE": 3.55, "ωB97M-V": 4.89}, {"member": "2", "note": "[Ba's share of the crystal] + 2 CH₃OH → Ba(OCH₃)₂ + 2 HF.", "r²SCAN+rVV10": 5.56, "HSE06-D3(BJ)": 5.47, "rev-vdW-DF2": 5.15, "RPBE": 4.33, "ωB97M-V": 5.65}], "agreement": {"margin": 0.03, "all methods but RPBE": {"on_each_member's_sign": {"agree": 2, "disagree": 0}, "on_each_pair's_order": {"agree": 1, "disagree": 0}}, "all methods": {"on_each_member's_sign": {"agree": 2, "disagree": 0}, "on_each_pair's_order": {"agree": 1, "disagree": 0}}, "HSE06-D3(BJ) against r²SCAN+rVV10": {"on_each_member's_sign": {"agree": 2, "disagree": 0}, "on_each_pair's_order": {"agree": 1, "disagree": 0}, "mean_difference": -0.075, "mean_absolute_difference_as_percent_of_the_mean_size": 1.4, "mean_absolute_difference_in_changes_between_members_as_percent_of_their_mean_size": 3.9}, "rev-vdW-DF2 against r²SCAN+rVV10": {"on_each_member's_sign": {"agree": 2, "disagree": 0}, "on_each_pair's_order": {"agree": 1, "disagree": 0}, "mean_difference": -0.4, "mean_absolute_difference_as_percent_of_the_mean_size": 7.7, "mean_absolute_difference_in_changes_between_members_as_percent_of_their_mean_size": 2.6}, "ωB97M-V against r²SCAN+rVV10": {"on_each_member's_sign": {"agree": 2, "disagree": 0}, "on_each_pair's_order": {"agree": 1, "disagree": 0}, "mean_difference": 0.09, "mean_absolute_difference_as_percent_of_the_mean_size": 1.7, "mean_absolute_difference_in_changes_between_members_as_percent_of_their_mean_size": 0.0}, "RPBE against r²SCAN+rVV10": {"on_each_member's_sign": {"agree": 2, "disagree": 0}, "on_each_pair's_order": {"agree": 1, "disagree": 0}, "mean_difference": -1.24, "mean_absolute_difference_as_percent_of_the_mean_size": 23.9, "mean_absolute_difference_in_changes_between_members_as_percent_of_their_mean_size": 2.6}}}, {"quantity": "the energy to take up the last ligand from another reagent, in eV", "methods_and_checks": ["A model of a step in thermal atomic layer etching. Materials and reagents are varied systematically, so this pair needn't be a known or workable etch. Each value is the energy of its equation's right side less the left, so a large positive one is a very unfavourable step. What isn't in square brackets is a gas. Each gas is the one written molecule, though some would condense or form dimers, as those of Al and Ga do strongly. Plane-wave PAW DFT, with no zero-point terms. Learned potentials proposed the structures, r²SCAN+rVV10 converged them, and any other method is a single point on those. RPBE has no dispersion term, so can put a state that dispersion binds, as it does a large adsorbed molecule, far too high. This sort missed our check against the temperatures at which chlorosilanes and TiCl₄ begin to etch fluoride powders, which tests only an order. Over 17 cases, the energy of an atom's whole removal from one flat face in r²SCAN+rVV10 put 28 of 38 like pairs (74%) in the measured order, where the mark was 75% and chance gives 50%. Those cases rest on seven slabs, and no other ligand or sort of surface was tested. With two or more ligands on the atom, one search alone can miss a far lower form. "], "members": [{"member": "1", "note": "[surface] + Si(CH₃)₃(OCH₃) → [Ba with 1 OCH₃] + SiF(CH₃)₃.", "r²SCAN+rVV10": 0.36, "HSE06-D3(BJ)": 0.3, "rev-vdW-DF2": 0.36, "RPBE": 0.41, "ωB97M-V": 0.39}, {"member": "2", "note": "[Ba with 1 OCH₃] + Si(CH₃)₃(OCH₃) → [Ba with 2 OCH₃] + SiF(CH₃)₃.", "r²SCAN+rVV10": 0.33, "HSE06-D3(BJ)": 0.3, "rev-vdW-DF2": 0.35, "RPBE": 0.47, "ωB97M-V": 0.36}], "agreement": {"margin": 0.03, "all methods but RPBE": {"on_each_member's_sign": {"agree": 2, "disagree": 0}, "on_each_pair's_order": {"agree": 0, "disagree": 0, "too_close_to_tell": 1}}, "all methods": {"on_each_member's_sign": {"agree": 2, "disagree": 0}, "on_each_pair's_order": {"agree": 0, "disagree": 0, "too_close_to_tell": 1}}, "HSE06-D3(BJ) against r²SCAN+rVV10": {"on_each_member's_sign": {"agree": 2, "disagree": 0}, "on_each_pair's_order": {"agree": 0, "disagree": 0, "too_close_to_tell": 1}, "mean_difference": -0.045, "mean_absolute_difference_as_percent_of_the_mean_size": 13.0, "mean_absolute_difference_in_changes_between_members_as_percent_of_their_mean_size": null}, "rev-vdW-DF2 against r²SCAN+rVV10": {"on_each_member's_sign": {"agree": 2, "disagree": 0}, "on_each_pair's_order": {"agree": 0, "disagree": 0, "too_close_to_tell": 1}, "mean_difference": 0.01, "mean_absolute_difference_as_percent_of_the_mean_size": 2.9, "mean_absolute_difference_in_changes_between_members_as_percent_of_their_mean_size": null}, "ωB97M-V against r²SCAN+rVV10": {"on_each_member's_sign": {"agree": 2, "disagree": 0}, "on_each_pair's_order": {"agree": 0, "disagree": 0, "too_close_to_tell": 1}, "mean_difference": 0.03, "mean_absolute_difference_as_percent_of_the_mean_size": 8.7, "mean_absolute_difference_in_changes_between_members_as_percent_of_their_mean_size": null}, "RPBE against r²SCAN+rVV10": {"on_each_member's_sign": {"agree": 2, "disagree": 0}, "on_each_pair's_order": {"agree": 0, "disagree": 0, "too_close_to_tell": 1}, "mean_difference": 0.095, "mean_absolute_difference_as_percent_of_the_mean_size": 27.5, "mean_absolute_difference_in_changes_between_members_as_percent_of_their_mean_size": null}}}, {"quantity": "the energy of the whole removal from this site by that reagent, in eV", "methods_and_checks": ["A model of a step in thermal atomic layer etching. Materials and reagents are varied systematically, so this pair needn't be a known or workable etch. Each value is the energy of its equation's right side less the left, so a large positive one is a very unfavourable step. What isn't in square brackets is a gas. Each gas is the one written molecule, though some would condense or form dimers, as those of Al and Ga do strongly. Plane-wave PAW DFT, with no zero-point terms. Learned potentials proposed the structures, r²SCAN+rVV10 converged them, and any other method is a single point on those. RPBE has no dispersion term, so can put a state that dispersion binds, as it does a large adsorbed molecule, far too high. This sort missed our check against the temperatures at which chlorosilanes and TiCl₄ begin to etch fluoride powders, which tests only an order. Over 17 cases, the energy of an atom's whole removal from one flat face in r²SCAN+rVV10 put 28 of 38 like pairs (74%) in the measured order, where the mark was 75% and chance gives 50%. Those cases rest on seven slabs, and no other ligand or sort of surface was tested. With two or more ligands on the atom, one search alone can miss a far lower form. "], "members": [{"member": "1", "note": "[surface] + Si(CH₃)₃(OCH₃) → [vacancy] + BaF(OCH₃) + SiF(CH₃)₃.", "r²SCAN+rVV10": 6.2, "HSE06-D3(BJ)": 6.08, "rev-vdW-DF2": 5.72, "RPBE": 4.45, "ωB97M-V": 6.42}, {"member": "2", "note": "[surface] + 2 Si(CH₃)₃(OCH₃) → [vacancy] + Ba(OCH₃)₂ + 2 SiF(CH₃)₃.", "r²SCAN+rVV10": 6.42, "HSE06-D3(BJ)": 6.3, "rev-vdW-DF2": 5.96, "RPBE": 4.61, "ωB97M-V": 6.66}], "agreement": {"margin": 0.03, "all methods but RPBE": {"on_each_member's_sign": {"agree": 2, "disagree": 0}, "on_each_pair's_order": {"agree": 1, "disagree": 0}}, "all methods": {"on_each_member's_sign": {"agree": 2, "disagree": 0}, "on_each_pair's_order": {"agree": 1, "disagree": 0}}, "HSE06-D3(BJ) against r²SCAN+rVV10": {"on_each_member's_sign": {"agree": 2, "disagree": 0}, "on_each_pair's_order": {"agree": 1, "disagree": 0}, "mean_difference": -0.12, "mean_absolute_difference_as_percent_of_the_mean_size": 1.9, "mean_absolute_difference_in_changes_between_members_as_percent_of_their_mean_size": 0.0}, "rev-vdW-DF2 against r²SCAN+rVV10": {"on_each_member's_sign": {"agree": 2, "disagree": 0}, "on_each_pair's_order": {"agree": 1, "disagree": 0}, "mean_difference": -0.47, "mean_absolute_difference_as_percent_of_the_mean_size": 7.4, "mean_absolute_difference_in_changes_between_members_as_percent_of_their_mean_size": 9.1}, "ωB97M-V against r²SCAN+rVV10": {"on_each_member's_sign": {"agree": 2, "disagree": 0}, "on_each_pair's_order": {"agree": 1, "disagree": 0}, "mean_difference": 0.23, "mean_absolute_difference_as_percent_of_the_mean_size": 3.6, "mean_absolute_difference_in_changes_between_members_as_percent_of_their_mean_size": 9.1}, "RPBE against r²SCAN+rVV10": {"on_each_member's_sign": {"agree": 2, "disagree": 0}, "on_each_pair's_order": {"agree": 1, "disagree": 0}, "mean_difference": -1.78, "mean_absolute_difference_as_percent_of_the_mean_size": 28.2, "mean_absolute_difference_in_changes_between_members_as_percent_of_their_mean_size": 27.3}}}]}